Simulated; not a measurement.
{"property": "adsorption energy beyond DFT", "adsorbate": "H", "adsorbate_name": "hydrogen atom", "adsorbate_formula": "H", "surface": "TiN(111), with a full layer of O in the places of the next N, and H on one O in three", "series": ["Adsorption of single atoms on TiN(111), with a full layer of O in the places of the next N, and H on one O in three, changing the element", "Adsorption of H on the metals, nitrides and oxides that meet in selective deposition, changing the surface", "Adsorption of H on TiN(111), changing how the surface is ended"], "definition": "The energy of the slab with one adsorbate, less those of the relaxed clean slab and the free adsorbate, so that a negative one means binding. It has no zero-point, thermal or spin–orbit term.", "slab": "The slab was cut from the bulk crystal, with 7 atomic layers, of which 4 are Ti. The lowest 3 are held at the bulk's places. A held layer of O covers its back. Its cell has 48 Ti, 36 N, 24 O and 4 H, and one adsorbate on one side, which is 1.08 per nm².", "structures": "A value beyond DFT is from single points on r²SCAN+rVV10's lattice and structures, and not at its own minimum. The structure with the adsorbate is the lowest found in which it stays whole, from poses that learned potentials proposed. It is bonded to 1 O of the surface.", "methods": {"RPA": "Exact exchange and the RPA's correlation on PBEsol's orbitals, with PAW, cutoffs of 570 eV for the orbitals and 200 eV for the response, and the DFT code's own corrections for that cutoff and for the mesh. It takes the whole slab, without spin, in a cell 24 Å high, with a shifted 2×2 mesh, and the free adsorbate in a box, spin-polarised, with 1 unpaired electron. The slab has Fermi–Dirac smearing of 0.1 eV.", "the functionals": "Plane-wave PAW DFT, with a dipole correction and Gaussian smearing of 0.2 eV, extrapolated to none. r²SCAN+rVV10 relaxed the slabs at a cutoff of 570 eV with a shifted 2×2 mesh, and their energies are single points with a shifted 3×3 mesh. rev-vdW-DF2, vdW-DF2 and RPBE each relaxed the lowest structure and its references again, with no search of its own (so a looser form may be lower in it) and with the slab scaled to its own lattice, at 510 eV (570 for vdW-DF2). The free adsorbate is in a box, at Γ with 0.01 eV of smearing. The DFT code's cutoffs are the middle of a smooth edge, and its single points have its search for lower electronic states. The slab's runs have no spin, and that with the adsorbate was tested for a magnetic state."}, "known_errors": {"beyond DFT": "This sort of face and adsorbate is unchecked against measurements. In tests of convergence alone, a finer mesh or a higher response cutoff moved the RPA by 0.01 eV (1%) on average.", "the functionals": "This sort of face wasn't checked against measurements. On others r²SCAN+rVV10 mostly bound small adsorbates too strongly, with mean errors of 23% for atoms, radicals and CO on bare metals, 31% for other molecules there and 41% on bare conducting compounds. Against the RPA on its own structures, on Cu, Ru, Mo and TiN, r²SCAN+rVV10 bound molecules more strongly by 0.42 eV on average (44%, in 38 cases), and atoms and radicals by 0.45 eV (12%, in 17). rev-vdW-DF2 did so by 21% and 13%. In 70 random cases, two searches that were at least as thorough as this one differed by over 0.05 eV in five (by up to 1.2 eV, or about 50%), and in a sixth only one of them found a minimum with the molecule whole. So a lower structure is missed in a few per cent or more. In 25 cases, 1.3 to 2 times the area moved the energy by 0.02 eV on average (1%), and 0.19 at most. On ten metallic faces two more held layers moved CO's and O's energies by 0.06 eV on average (2%), and by 0.13 at most."}, "notes": ["The full, ordered layer is an idealised ending.", "In r²SCAN+rVV10 the search also met a lower product of a reaction, so the whole adsorbate is at best metastable."], "adsorption_energy_eV": {"RPA": -1.98, "r²SCAN+rVV10": -1.8, "rev-vdW-DF2": -1.94, "vdW-DF2": -1.79, "RPBE": -1.7}, "agreement": "All the methods agree on the sign.", "structure": {"about": "In Å, from the slab's nearest atom, with z along the outward normal.", "cell_ang": [[10.347, 0.0, 0.0], [-5.174, 8.961, 0.0], [0.0, 0.0, 27.0]], "adsorbate": ["H 0.00 0.00 0.96"], "nearest_atoms_of_the_slab": ["O 0.00 0.00 0.00", "Ti 0.93 -1.49 -1.19", "Ti -1.76 -0.06 -1.19", "Ti 0.82 1.56 -1.19", "H 2.64 1.55 0.95", "H -2.67 1.51 0.95", "H 0.01 -3.08 0.95", "O 2.59 1.50 -0.01", "O -2.60 1.49 -0.01", "O 0.00 -3.00 -0.01", "O 2.58 -1.49 -0.11", "O 0.00 2.98 -0.11", "O -2.59 -1.50 -0.11", "N -0.86 -1.50 -2.32", "N -0.87 1.50 -2.32", "N 1.73 0.01 -2.32"]}, "run_times": ["the RPA on PBEsol's orbitals, in the DFT code, 2 runs (112 to 113 atoms): 158 to 159 s each on one H200.", "the RPA on PBEsol's orbitals, for the free adsorbate, in the DFT code (1 atoms): 11 s on one H100."]}